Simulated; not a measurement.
{"formula": "C13H5Cl4N2S", "space_group": "P-1", "property": "orbital make-up of the electronic states", "method": {"name": "r²SCAN+rVV10, with Löwdin's projections of the states", "program": "our DFT code", "known_error": "In our tests on 61 crystals, our DFT code and VASP agreed within 0.05 eV on a centre and 1 point on a share nine times in ten, but another choice of orbitals often changes a share by 10 to 60% of itself, and typically moves a centre by 0.1 eV, or by 0.3 for an early metal's d and 0.7 for a metal's p."}, "notes": ["Our DFT code projects the states on free atoms' orbitals, made orthogonal by Löwdin's method, and our own script averages over energy, so counts and shares are approximate.", "A shell's centre is the mean energy of the middle 80% of its filled states, over all its element's atoms, and its marks are the means around their 10% and 90% points. Its count includes its share of the bonds, so a formally empty shell has one too.", "Energies are from the valence-band top, and states are counted down to −12 eV. A shell may have gaps between its marks, so its centre is a mean and needn't be a level. Weight in a distant band can pull a mark far out, and the centre too.", "The shares of the highest filled and the lowest empty state are means over any states that are degenerate with them. Those within 0.3 eV can differ, since a flatter band nearby can outweigh that state.", "The rest of the states lies in shells that aren't named, such as most elements' outer s, or in no orbital, as between the atoms.", "The remaining notes are on the crystal's structure and ground state.", "r²SCAN+rVV10 can choose the wrong magnetic order, or give one to a crystal that really has none."], "caution": "Some of these results are doubtful; see the notes after them.", "values": {"filled_shells": {"C 2p": {"electrons_per_atom": 2.6, "centre_eV": -5.72, "lower_mark_eV": -10.0, "upper_mark_eV": -1.7}, "H 1s": {"electrons_per_atom": 0.7, "centre_eV": -6.31, "lower_mark_eV": -10.3, "upper_mark_eV": -3.7}, "N 2p": {"electrons_per_atom": 3.4, "centre_eV": -4.11, "lower_mark_eV": -8.8, "upper_mark_eV": -1.3}, "S 3p": {"electrons_per_atom": 3.3, "centre_eV": -4.8, "lower_mark_eV": -8.6, "upper_mark_eV": -1.2}, "Cl 3p": {"electrons_per_atom": 5.0, "centre_eV": -4.36, "lower_mark_eV": -7.6, "upper_mark_eV": -2.4}}, "shares_within_0.3_eV_of_the_valence_band_top_percent": {"N 2p": 36, "S 3p": 30, "C 2p": 27, "Cl 3p": 5, "the rest": 2}, "shares_within_0.3_eV_of_the_conduction_band_bottom_percent": {"N 2p": 39, "S 3p": 29, "C 2p": 25, "Cl 3p": 4, "the rest": 3}, "shares_of_the_highest_filled_state_percent": {"N 2p": 37, "S 3p": 29, "C 2p": 27, "Cl 3p": 5, "the rest": 2}, "shares_of_the_lowest_empty_state_percent": {"N 2p": 39, "S 3p": 28, "C 2p": 26, "Cl 3p": 4, "the rest": 3}}, "structure": {"cell": {"a": 6.617, "b": 8.252, "c": 13.248, "alpha": 71.61, "beta": 84.69, "gamma": 69.69}, "sites": [["C", "2i", 0.1581, 0.3635, 0.1649], ["C", "2i", 0.1745, 0.0931, 0.6655], ["C", "2i", 0.1781, 0.2682, 0.2727], ["C", "2i", 0.1885, 0.0127, 0.7753], ["C", "2i", 0.2128, 0.2717, 0.0892], ["C", "2i", 0.2364, 0.9859, 0.5953], ["C", "2i", 0.2538, 0.0788, 0.3056], ["C", "2i", 0.2646, 0.8229, 0.8198], ["C", "2i", 0.2768, 0.9752, 0.42], ["C", "2i", 0.2879, 0.0829, 0.1216], ["C", "2i", 0.3117, 0.7951, 0.6425], ["C", "2i", 0.3082, 0.9871, 0.229], ["C", "2i", 0.3251, 0.7158, 0.7521], ["H", "2i", 0.1002, 0.5102, 0.1403], ["H", "2i", 0.1365, 0.3388, 0.3321], ["H", "2i", 0.1986, 0.3476, 0.0052], ["H", "2i", 0.3297, 0.0103, 0.063], ["H", "2i", 0.3657, 0.8402, 0.2553], ["N", "2i", 0.22, 0.0703, 0.489], ["N", "2i", 0.3537, 0.7953, 0.4406], ["S", "2i", 0.3898, 0.6582, 0.5603], ["Cl", "2i", 0.082, 0.3241, 0.6125], ["Cl", "2i", 0.1111, 0.1441, 0.8586], ["Cl", "2i", 0.2847, 0.7246, 0.9544], ["Cl", "2i", 0.4176, 0.4827, 0.8014]], "relaxed_in": "r²SCAN+rVV10", "starting_structure": "a measured one from the Crystallography Open Database"}, "ground_state": {"method": "r²SCAN+rVV10", "program": "our DFT code", "energy_above_hull_meV_per_atom": 307, "magnetic_order": "antiferromagnetic"}, "notes_on_the_results": {"notes": ["What a shell has below the lowest energy that is counted, as in the 2s bands of N, O and F, is left out, so its count can be short. That limit may run through a band here, so the marks and centres of C 2p and H 1s may depend on it.", "The remaining notes are on the crystal's structure and ground state.", "Each spin is spread over several atoms or lies between them. The spin density's absolute value adds up to 1.34 μB per formula unit, and the moments within atomic spheres, without their signs, to 0.49. The state that counts as parallel spins has a net moment of 1.00 μB per formula unit, though part of that state's own spin density is opposed, so that its absolute value adds up to 1.33.", "Where a spin is spread over several atoms, as here, the gap in r²SCAN+rVV10 was typically about half of HSE06's in our tests."]}, "run_times": {"this_property": ["Our DFT code, r²SCAN+rVV10 single point with density of states (50 atoms, 60 k-points, 360-point k-mesh for the density of states, spin-polarised): 20 min on 16 vCPUs (Intel Xeon)."]}}